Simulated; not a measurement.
{"formula": "KLiAg2Cl4", "space_group": "I222", "property": "effective masses", "method": {"name": "r²SCAN+rVV10 without spin–orbit coupling or phonons, as the bare bands' conductivity masses, averaged over each edge's carriers at 300 K", "program": "The DFT code and BoltzTraP2 26.3.1", "known_error": "In our tests against HSE06 with spin–orbit coupling, r²SCAN's mean masses were 8% off for the electrons of 12 semiconductors and 13% off for the holes of nine, which were mostly too light."}, "notes": ["A carrier's mass is the harmonic mean over directions.", "The distance to the next band is the least at one k-point, among the states within 0.1 eV of the edge.", "Coordinates of k are in the reciprocal axes of the conventional cell.", "The remaining notes are on the crystal's structure and ground state.", "r²SCAN+rVV10 puts Cu's and Ag's filled d levels too high, so such a compound's gap is typically 1 to 2 eV too narrow, and can close."], "values": {"electron_mass_mₑ": 0.47, "electron_masses_by_direction_mₑ": {"along a": 0.36, "along b": 0.43, "along c": 0.73}, "electron_density_of_states_mass_mₑ": 0.48, "effective_density_of_conduction_states_at_300_K_per_cm3": 8.2e+18, "conduction_bottom_at": "Γ", "distance_to_the_next_conduction_band_eV": 2.65, "hole_mass_mₑ": 0.93, "hole_masses_by_direction_mₑ": {"along a": 0.67, "along b": 0.86, "along c": 1.8}, "hole_density_of_states_mass_mₑ": 0.98, "effective_density_of_valence_states_at_300_K_per_cm3": 2.4e+19, "valence_top_at": "zone-boundary point k = (0, 0, 1)", "distance_to_the_next_valence_band_eV": 1.47}, "structure": {"cell": {"a": 6.857, "b": 7.061, "c": 7.634}, "sites": [["K", "2a", 0, 0, 0], ["Li", "2c", 0, 0, 0.5], ["Ag", "4j", 0, 0.5, 0.1913], ["Cl", "8k", 0.2042, 0.2024, 0.341]], "relaxed_in": "r²SCAN+rVV10", "starting_structure": "a calculated one from the Alexandria database"}, "ground_state": {"method": "r²SCAN+rVV10", "program": "dft", "energy_above_hull_meV_per_atom": 24, "magnetic_order": "none"}, "run_times": {"this_property": ["r²SCAN+rVV10 single point with band energies, 2 runs (8 atoms, 4×4×4 k-mesh): 12 s (bands at 50 k-points) and 15 s (bands at 58 k-points) on 4 vCPUs (Intel Xeon).", "r²SCAN+rVV10 single point with band energies, 4 runs (8 atoms, 4×4×4 k-mesh): from 6 s (bands at 190 k-points) to 11 s (bands at 320 k-points) on 16 vCPUs (AMD EPYC), summing to 34 s.", "BoltzTraP2, band interpolation and Boltzmann transport (8 atoms, 2 bands, 403 irreducible k-points): 14 s on 4 vCPUs (Intel Xeon).", "Together these used 12 vCPU-minutes."]}}